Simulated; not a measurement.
{"formula": "CdInPSe", "space_group": "R3m", "property": "point defect", "of": {"defect": "N on Se's site"}, "method": {"name": "r²SCAN+rVV10 supercell at one k-point, searched from several starting structures in PBEsol, corrected for its size, and set against HSE06's band edges", "program": "VASP 6.6.1, with our DFT code for the band edges and the permittivity, and pydefect 0.10.1 for the correction", "known_error": "Twenty-four acceptors' levels were 0.26 eV from measured ones on average, and mostly too deep; formation energies were 0.5 eV off for Schottky and Frenkel pairs, nearly all in halides, and a like calculation of neutral oxygen vacancies was 0.8 eV off."}, "notes": ["Charges from +1 to −1 were calculated, in a supercell of 48 atoms whose images lie 11.2 Å apart. There, at one mean-value k-point, away from Γ, VASP relaxed ten defect structures with PBEsol, and then, with r²SCAN+rVV10, the best at each charge that the defect held. A relaxation stops, often at its first step in the second functional, once it is predicted to gain under 4 meV more in the first or 8 meV in the second, and that gain is counted. One that runs out of steps may have up to 50 meV left. The size correction (after Kumagai and Oba) uses a static permittivity of 11.3 to 11.4 by axis.", "N₂ is taken as no richer than at 1000 K and 1 bar, and all else is at 0 K.", "Only the nearest neighbours are listed, so longer bonds may be left out."], "caution": "Some of these results are doubtful; see the notes after them.", "structure": {"cell": {"a": 4.211, "c": 20.953}, "sites": [["Cd", "3a", 0, 0, 0], ["In", "3a", 0, 0, 0.4903], ["P", "3a", 0, 0, 0.1207], ["Se", "3a", 0, 0, 0.6165]], "relaxed_in": "r²SCAN+rVV10", "starting_structure": "a calculated one, made by putting other elements into a structure from the Materials Project or the Crystallography Open Database and relaxing it with the learned potential PET-OMat"}, "values": {"host_band_gap_eV": 1.36, "stable_charges": [0, -1], "transition_levels": [{"charges": "0/-1", "above_valence_band_eV": 0.05, "below_conduction_band_eV": 1.31, "kind": "shallow acceptor"}], "formation_energy_with_fermi_level_at_valence_band_top_eV": {"0": 3.03, "-1": 3.08}, "formation_energy_with_fermi_level_in_mid_gap_eV": 2.4, "growth_for_these_energies": {"favours_the_defect": "most", "chemical_potentials_from_elements_at_0_K_eV": {"N": -1.03, "Se": -1.45}, "in_equilibrium_with": ["the phases into which the crystal would decompose, in its place", "elemental Cd", "N₂ gas at 1000 K and 1 bar", "solid CdSe from the Materials Project"]}}, "ground_state": {"method": "r²SCAN+rVV10", "program": "our DFT code", "energy_above_hull_meV_per_atom": 18, "magnetic_order": "none"}, "notes_on_the_results": {"notes": ["Aligned by the mean electrostatic potential, HSE06's valence-band top lies 0.24 eV below r²SCAN+rVV10's, and its conduction-band bottom 0.16 eV above r²SCAN+rVV10's, whose gap is 0.96 eV with the supercell's settings. Unless it is said below, a deep level stays put while those edges move, so its depth changes by that edge's shift.", "The level (0/−1) is shallow: no deeper state of its hole was found by a search that began in PBEsol, and a hydrogen-like model with a calculated band mass of 0.44 free-electron masses binds it by roughly 0.046 eV.", "At a charge of −1, it has 1 In at 2.15 Å and 3 Cd at 2.21 Å, where Se had 1 In at 2.64 Å and 3 Cd at 2.65 Å.", "These energies put the crystal 18 meV per atom above its competing phases of other formulas, which is within the functional's error, so it is taken as level with them, which narrows the chemical potentials' range or fixes them.", "With the Fermi level at the valence-band top, the formation energy is 3.86 eV at a charge of +1. By these runs that charge is never stable, and in a larger cell the defect may not keep it.", "The remaining notes are on the crystal's structure and ground state.", "At its size, the gap in r²SCAN+rVV10 is typically 20 to 40% too narrow, by our tests, and can be under half the real one."]}, "run_times": {"this_property": ["Our DFT code, r²SCAN single point, 2 runs (4 atoms): 6 s (108 k-points) and 8 s (392 k-points) on 4 vCPUs (AMD EPYC).", "Our DFT code, r²SCAN single point with band energies, 5 runs (4 atoms): from 7 s (242 k-points, bands at 12 k-points) to 17 s (242 k-points, bands at 150 k-points) on 4 vCPUs (AMD EPYC), summing to 50 s.", "Our DFT code, HSE06 single point with band energies (4 atoms, 196 k-points, bands at 1 k-point): 36 s on 16 vCPUs (AMD EPYC).", "Our DFT code, r²SCAN DFPT Γ-point phonons, permittivity and Born charges with their ground state (4 atoms, 242 k-points, 1,323-point k-mesh for the density and further k-points of its own for the field's response): 41 s on 16 vCPUs (AMD EPYC).", "pydefect, finite-size charge corrections, 9 runs: 2 to 3 s each on 4 vCPUs (AMD EPYC), summing to 25 s.", "Its runs, timed or not, include those on the perfect crystal, and any on an element, but not those behind its hull of competing phases."]}}